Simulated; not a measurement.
{"formula": "Ti2InC", "space_group": "P6_3/mmc", "property": "the optical frequencies, with the atoms that move in each", "method": {"name": "lattice dynamics at Γ, starting from the crystal as relaxed in BLYP", "program": "our DFT code", "run_in": "BLYP", "as_run": ["Our DFT code calculated the vibrations at Γ by perturbation theory in BLYP, for the relaxed crystal."], "in_general": "The harmonic frequencies at the zone centre of the primitive cell are calculated in the ground state's own method and magnetic order, for a metal or an insulator. They leave out the longitudinal shift, anharmonicity and the rest of the zone, so they can't show that a crystal is stable. Against 15 or more crystals' measurements, r²SCAN's and HSE06's highest frequency was typically 2 or 3% off, more if soft. Our DFT code gives the force constants, or VASP the forces on displaced atoms, from which our own scripts take them. The scripts impose the crystal's symmetry and the acoustic sum rule, and find the modes."}, "notes": ["Our DFT code calculated the vibrations at Γ by perturbation theory in BLYP, for the relaxed crystal."], "structure": {"cell": {"a": 3.191, "c": 14.351}, "sites": [["Ti", "4f", "1/3", "2/3", 0.5774], ["In", "2c", "1/3", "2/3", 0.25], ["C", "2a", 0, 0, 0]], "relaxed_in": "BLYP", "starting_structure": "a calculated one from the Materials Project"}, "values": {"lowest_optical_vibration_at_Γ_in_cm⁻¹": 58, "highest_vibration_at_Γ_without_the_longitudinal_shift_in_cm⁻¹": 583}, "notes_on_the_results": {"notes": ["Optical vibrations at Γ in cm⁻¹, each with the element that has the largest share of its kinetic energy: 58 (×2, 100% In), 75 (×2, 90% Ti), 85 (×2, 48% In), 117 (98% In), 132 (90% Ti), 178 (48% In), 238 (×2, 100% Ti), 241 (×2, 100% Ti), 343 (100% Ti), 350 (98% Ti), 536 (90% C), 545 (90% C), 581 (×2, 89% C), 583 (×2, 90% C).", "Each element's frequency in cm⁻¹, if one of its atoms moved in every primitive cell, all in step, with the other atoms held, as a root mean square over sites and directions: Ti 245, In 87 and C 539. That leaves out the forces between an atom and its own copies, the nearest 3.2 Å away, so an atom that moved alone could be far faster. The root mean square of all the frequencies at Γ, with the three acoustic ones as zero, is 323 cm⁻¹."]}, "run_times": {"this_calculation": ["Our DFT code, BLYP DFPT Γ-point phonons with their ground state (8 atoms, 1,024 k-points): 65 s on 16 vCPUs (AMD EPYC)."]}}